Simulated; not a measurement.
{"formula": "LiNi4Al3", "space_group": "P4/mmm", "property": "plasma frequency and Fermi velocity", "method": {"name": "r²SCAN", "program": "The DFT code and BoltzTraP2 26.3.1", "known_error": "In our tests on 28 metals, its plasma frequencies missed the measured ones by 13% in the median and were mostly too high, most of all in the magnets Fe and FeSn, at 1.7 and 2.6 times the measured."}, "notes": ["BoltzTraP2 interpolated the bands from 3570 irreducible k-points. The sums over the Fermi surface are at 300 K, without spin–orbit coupling. The plasma frequency is Drude's, unscreened. All electrons are taken to have one mean free path λ, which isn't calculated. Correlations that make electrons heavier are left out."], "structure": {"cell": {"a": 2.842, "c": 11.395}, "sites": [["Li", "1a", 0, 0, 0], ["Ni", "2h", 0.5, 0.5, 0.1244], ["Ni", "2h", 0.5, 0.5, 0.3738], ["Al", "1b", 0, 0, 0.5], ["Al", "2g", 0, 0, 0.2446]], "relaxed_in": "r²SCAN", "starting_structure": "a calculated one from the Alexandria database"}, "values": {"plasma_frequency_eV": 6.03, "rms_fermi_velocity_1e5_m_per_s": 6.3, "resistivity_times_mean_free_path_1e-16_ohm_m2": 8.77, "lowest_plasma_frequency_eV": 6.0, "highest_plasma_frequency_eV": 6.08, "resistivity_times_mean_free_path_along_best_axis_1e-16_ohm_m2": 8.68, "resistivity_times_mean_free_path_along_worst_axis_1e-16_ohm_m2": 8.93}, "ground_state": {"method": "r²SCAN", "program": "dft", "energy_above_hull_meV_per_atom": 39, "magnetic_order": "none"}, "notes_on_the_results": {"notes": ["The plasma frequency is 6.00 eV in the ab plane and 6.08 along c, with a root mean square of 6.03. On their own k-mesh, these sums have 0.40 states per eV and atom at the Fermi level.", "The resistivity times λ is 8.68 × 10⁻¹⁶ Ω m² in the ab plane and 8.93 along c, with a harmonic mean of 8.77."]}, "run_times": {"this_property": ["r²SCAN single point with band energies, 2 runs (8 atoms, 484 k-points): 18 s (bands at 90 k-points) and 19 s (bands at 207 k-points) on 4 vCPUs (Intel Xeon).", "r²SCAN single point with band energies, 9 runs (8 atoms, 484 k-points): from 6 s to 27 s (both of those: bands at 320 k-points) on 16 vCPUs (Intel Xeon), summing to 2.1 min.", "BoltzTraP2, band interpolation and Boltzmann transport, 4 runs (8 atoms, 6 bands): from 10 s (207 irreducible k-points) to 18 s (1,309 irreducible k-points) on 4 vCPUs (Intel Xeon), summing to 53 s.", "BoltzTraP2, band interpolation and Boltzmann transport (8 atoms, 6 bands, 3,570 irreducible k-points): 64 s on 32 vCPUs (Intel Xeon).", "Together these used 74 vCPU-minutes."]}}